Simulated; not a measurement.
{"formula": "CuSbSe2", "space_group": "R3m", "property": "one free layer's structure and bands, and the energy to peel it off the crystal", "method": {"name": "r²SCAN+rVV10", "program": "dft", "known_error": "In our tests its exfoliation energies lay within the wide scatter of measurements for three crystals and 35% under the one measurement for a fourth, and of gapless layers only graphene has been compared, whose work function it put 0.3 eV too low."}, "notes": ["The layer is polar, so its work functions are for its lower face and then its upper one, by the heights in its structure.", "The layer's values leave out spin–orbit coupling.", "The shortest contact between the crystal's layers is Se–Se.", "The layer was relaxed with about 14 Å of vacuum between its images, keeping its symmetry, and wasn't tested for distortions or unstable vibrations. Its cell is converged to about 0.3% by its stress, with any steps made between relaxations in fixed cells.", "The space group and the ground state are the bulk crystal's, as are the sizes of the errors in the later notes, though their warnings about the method hold for the layer too.", "The remaining notes are on the crystal's structure and ground state.", "r²SCAN+rVV10 puts Cu's and Ag's filled d levels too high, so such a compound's gap is typically 0.6 to 1.1 eV too narrow, and can close."], "caution": "Some of these results are doubtful; see the notes after them.", "values": {"exfoliation_energy_meV_per_Å2": 22.3, "exfoliation_energy_meV_per_atom": 75, "layer_band_gap_eV": 0.0, "layer_states_at_fermi_level_per_eV_per_atom": 0.2, "layer_band_overlap_eV": 0.4, "layer_work_function_eV": [5.02, 5.27], "layer_step_in_vacuum_level_eV": 0.25, "layer_magnetic_order": "none", "layer_thickness_between_outermost_nuclei_Å": 4.05, "layer_strain_when_freed_percent": -0.4, "layer_spacing_in_the_crystal_Å": 6.92, "shortest_contact_between_layers_Å": 3.66}, "structure": {"free_layer": {"layer_group_in_its_standard_setting": "p3m1", "cell": {"a": 3.93, "b": 3.93, "gamma": 120.0}, "columns": ["element", "x", "y", "height_Å"], "atoms": [["Cu", 0.3333, 0.6667, 1.519], ["Sb", 0.6667, 0.3333, -0.393], ["Se", 0.0, 0.0, -2.027], ["Se", 0.0, 0.0, 2.027]], "relaxed_in": "r²SCAN+rVV10"}, "bulk_crystal": {"cell": {"a": 3.944, "c": 20.765}, "sites": [["Cu", "3a", 0, 0, 0], ["Sb", "3a", 0, 0, 0.2402], ["Se", "3a", 0, 0, 0.4955], ["Se", "3a", 0, 0, 0.6907]], "relaxed_in": "r²SCAN+rVV10", "starting_structure": "a calculated one from the Alexandria database"}}, "ground_state": {"method": "r²SCAN+rVV10", "program": "dft", "energy_above_hull_meV_per_atom": 131, "magnetic_order": "none"}, "notes_on_the_results": {"notes": ["The layer's bands overlap only slightly, and the method makes gaps too narrow, so the real layer may have one.", "The remaining notes are on the crystal's structure and ground state.", "The crystal lies 131 meV per atom above another structure of this formula, one from the Materials Project in space group Pnma."]}, "run_times": {"this_property": ["r²SCAN+rVV10 single point, 5 runs (4 atoms): from 9 s (196 k-points, cell with vacuum) to 60 s (1,960 k-points) on 4 vCPUs (Intel Xeon), summing to 2.4 min.", "r²SCAN+rVV10 single point (4 atoms, 1,960 k-points): 46 s on 16 vCPUs (Intel Xeon).", "r²SCAN+rVV10 relaxation in a fixed cell, 3 runs (4 atoms, 196 k-points, cell with vacuum): from 17 s to 26 s (both of those: 6 steps) on 4 vCPUs (Intel Xeon), summing to 63 s.", "r²SCAN+rVV10 single point with band energies, 2 runs (4 atoms, 196 k-points, cell with vacuum): 25 s (bands at 16 k-points) and 50 s (bands at 115 k-points) on 4 vCPUs (Intel Xeon).", "r²SCAN+rVV10 single point with band energies (4 atoms, 196 k-points, bands at 339 k-points, cell with vacuum): 24 s on 16 vCPUs (Intel Xeon).", "Together these used 38 vCPU-minutes."]}}